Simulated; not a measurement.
{"series": "dissociative adsorption, as the crystal changes (reaction: NH₃(g) → NH₂* + H*; face: (110); cover of the other sites: none; site: two bonded surface atoms)", "what_changes": "the crystal", "about": "These values are gathered from the members' own records, and the series may have further members that aren't given here. A pair of members is compared in the methods that have both. The methods disagree on it if two put it in opposite orders, each by more than any stated margin, and it's otherwise too close to tell if one is within that margin. Signs are counted likewise. A percentage is null where the mean size is within the margin. Agreement between methods doesn't show that they're right.", "quantities": [{"quantity": "the barrier from the lowest earlier minimum on the surface to the saddle, in eV", "methods_and_checks": ["Plane-wave PAW DFT on slabs in the DFT code, with no zero-point terms. A learned potential proposed the structures, r²SCAN+rVV10 converged them, and any other method is a single point on those. This sort of step missed our check against measurements. Against 3 measured activation energies of hydrides' and HCl's sticking on Si(001) and Ge(001), with zero-point terms added and the lowest of our mechanisms for each, r²SCAN+rVV10 was off by 0.33 eV on average (98% of their mean size), and too low in each. On the same structures the error was 0.26 eV (77%) in HSE06-D3(BJ), 0.21 eV (62%) in rev-vdW-DF2, 0.19 eV (57%) in RPBE. An apparent activation energy of sticking is only a rough measure of the saddle's energy from the gas. RPBE has no dispersion term, so can put a state that dispersion binds, as it does a large adsorbed molecule, far too high. The methods' agreement is therefore also counted without it."], "members": [{"member": "GaAs, at two bonded surface atoms (bare Ga and bare As)", "r²SCAN+rVV10": 2.13, "HSE06-D3(BJ)": 2.22, "rev-vdW-DF2": 2.07, "RPBE": 2.1, "ωB97M-V": 2.32}, {"member": "GaSb, at two bonded surface atoms (bare Ga and bare Sb)", "r²SCAN+rVV10": 2.13, "HSE06-D3(BJ)": 2.22, "rev-vdW-DF2": 2.0, "RPBE": 2.01, "ωB97M-V": 2.29}, {"member": "InAs, at two bonded surface atoms (bare In and bare As)", "r²SCAN+rVV10": 2.15, "HSE06-D3(BJ)": 2.23, "rev-vdW-DF2": 2.02, "RPBE": 2.03, "ωB97M-V": 2.28}], "agreement": {"margin": 0.03, "all methods but RPBE": {"on_each_member's_sign": {"agree": 3, "disagree": 0}, "on_each_pair's_order": {"agree": 0, "disagree": 0, "too_close_to_tell": 3}}, "all methods": {"on_each_member's_sign": {"agree": 3, "disagree": 0}, "on_each_pair's_order": {"agree": 0, "disagree": 0, "too_close_to_tell": 3}}, "HSE06-D3(BJ) against r²SCAN+rVV10": {"on_each_member's_sign": {"agree": 3, "disagree": 0}, "on_each_pair's_order": {"agree": 0, "disagree": 0, "too_close_to_tell": 3}, "mean_difference": 0.0867, "mean_absolute_difference_as_percent_of_the_mean_size": 4.1, "mean_absolute_difference_in_changes_between_members_as_percent_of_their_mean_size": null}, "rev-vdW-DF2 against r²SCAN+rVV10": {"on_each_member's_sign": {"agree": 3, "disagree": 0}, "on_each_pair's_order": {"agree": 0, "disagree": 0, "too_close_to_tell": 3}, "mean_difference": -0.107, "mean_absolute_difference_as_percent_of_the_mean_size": 5.0, "mean_absolute_difference_in_changes_between_members_as_percent_of_their_mean_size": null}, "ωB97M-V against r²SCAN+rVV10": {"on_each_member's_sign": {"agree": 3, "disagree": 0}, "on_each_pair's_order": {"agree": 0, "disagree": 0, "too_close_to_tell": 3}, "mean_difference": 0.16, "mean_absolute_difference_as_percent_of_the_mean_size": 7.5, "mean_absolute_difference_in_changes_between_members_as_percent_of_their_mean_size": null}, "RPBE against r²SCAN+rVV10": {"on_each_member's_sign": {"agree": 3, "disagree": 0}, "on_each_pair's_order": {"agree": 0, "disagree": 0, "too_close_to_tell": 3}, "mean_difference": -0.09, "mean_absolute_difference_as_percent_of_the_mean_size": 4.2, "mean_absolute_difference_in_changes_between_members_as_percent_of_their_mean_size": null}}}, {"quantity": "the largest rise on the whole way from the reactants to the products, any desorption included, in eV", "methods_and_checks": ["Plane-wave PAW DFT on slabs in the DFT code, with no zero-point terms. A learned potential proposed the structures, r²SCAN+rVV10 converged them, and any other method is a single point on those. This sort of step missed our check against measurements. Against 3 measured activation energies of hydrides' and HCl's sticking on Si(001) and Ge(001), with zero-point terms added and the lowest of our mechanisms for each, r²SCAN+rVV10 was off by 0.33 eV on average (98% of their mean size), and too low in each. On the same structures the error was 0.26 eV (77%) in HSE06-D3(BJ), 0.21 eV (62%) in rev-vdW-DF2, 0.19 eV (57%) in RPBE. An apparent activation energy of sticking is only a rough measure of the saddle's energy from the gas. RPBE has no dispersion term, so can put a state that dispersion binds, as it does a large adsorbed molecule, far too high. The methods' agreement is therefore also counted without it."], "members": [{"member": "GaAs, at two bonded surface atoms (bare Ga and bare As)", "r²SCAN+rVV10": 2.13, "HSE06-D3(BJ)": 2.22, "rev-vdW-DF2": 2.07, "RPBE": 2.1, "ωB97M-V": 2.32}, {"member": "GaSb, at two bonded surface atoms (bare Ga and bare Sb)", "r²SCAN+rVV10": 2.13, "HSE06-D3(BJ)": 2.22, "rev-vdW-DF2": 2.0, "RPBE": 2.01, "ωB97M-V": 2.29}, {"member": "InAs, at two bonded surface atoms (bare In and bare As)", "r²SCAN+rVV10": 2.15, "HSE06-D3(BJ)": 2.23, "rev-vdW-DF2": 2.02, "RPBE": 2.03, "ωB97M-V": 2.28}], "agreement": {"margin": 0.03, "all methods but RPBE": {"on_each_member's_sign": {"agree": 3, "disagree": 0}, "on_each_pair's_order": {"agree": 0, "disagree": 0, "too_close_to_tell": 3}}, "all methods": {"on_each_member's_sign": {"agree": 3, "disagree": 0}, "on_each_pair's_order": {"agree": 0, "disagree": 0, "too_close_to_tell": 3}}, "HSE06-D3(BJ) against r²SCAN+rVV10": {"on_each_member's_sign": {"agree": 3, "disagree": 0}, "on_each_pair's_order": {"agree": 0, "disagree": 0, "too_close_to_tell": 3}, "mean_difference": 0.0867, "mean_absolute_difference_as_percent_of_the_mean_size": 4.1, "mean_absolute_difference_in_changes_between_members_as_percent_of_their_mean_size": null}, "rev-vdW-DF2 against r²SCAN+rVV10": {"on_each_member's_sign": {"agree": 3, "disagree": 0}, "on_each_pair's_order": {"agree": 0, "disagree": 0, "too_close_to_tell": 3}, "mean_difference": -0.107, "mean_absolute_difference_as_percent_of_the_mean_size": 5.0, "mean_absolute_difference_in_changes_between_members_as_percent_of_their_mean_size": null}, "ωB97M-V against r²SCAN+rVV10": {"on_each_member's_sign": {"agree": 3, "disagree": 0}, "on_each_pair's_order": {"agree": 0, "disagree": 0, "too_close_to_tell": 3}, "mean_difference": 0.16, "mean_absolute_difference_as_percent_of_the_mean_size": 7.5, "mean_absolute_difference_in_changes_between_members_as_percent_of_their_mean_size": null}, "RPBE against r²SCAN+rVV10": {"on_each_member's_sign": {"agree": 3, "disagree": 0}, "on_each_pair's_order": {"agree": 0, "disagree": 0, "too_close_to_tell": 3}, "mean_difference": -0.09, "mean_absolute_difference_as_percent_of_the_mean_size": 4.2, "mean_absolute_difference_in_changes_between_members_as_percent_of_their_mean_size": null}}}, {"quantity": "the saddle's energy from the gas, in eV", "methods_and_checks": ["Plane-wave PAW DFT on slabs in the DFT code, with no zero-point terms. A learned potential proposed the structures, r²SCAN+rVV10 converged them, and any other method is a single point on those. This sort of step missed our check against measurements. Against 3 measured activation energies of hydrides' and HCl's sticking on Si(001) and Ge(001), with zero-point terms added and the lowest of our mechanisms for each, r²SCAN+rVV10 was off by 0.33 eV on average (98% of their mean size), and too low in each. On the same structures the error was 0.26 eV (77%) in HSE06-D3(BJ), 0.21 eV (62%) in rev-vdW-DF2, 0.19 eV (57%) in RPBE. An apparent activation energy of sticking is only a rough measure of the saddle's energy from the gas. RPBE has no dispersion term, so can put a state that dispersion binds, as it does a large adsorbed molecule, far too high. The methods' agreement is therefore also counted without it."], "members": [{"member": "GaAs, at two bonded surface atoms (bare Ga and bare As)", "r²SCAN+rVV10": 0.79, "HSE06-D3(BJ)": 0.86, "rev-vdW-DF2": 0.93, "RPBE": 1.39, "ωB97M-V": 0.99}, {"member": "GaSb, at two bonded surface atoms (bare Ga and bare Sb)", "r²SCAN+rVV10": 0.91, "HSE06-D3(BJ)": 0.98, "rev-vdW-DF2": 0.97, "RPBE": 1.38, "ωB97M-V": 1.05}, {"member": "InAs, at two bonded surface atoms (bare In and bare As)", "r²SCAN+rVV10": 0.98, "HSE06-D3(BJ)": 1.07, "rev-vdW-DF2": 1.03, "RPBE": 1.41, "ωB97M-V": 1.12}], "agreement": {"margin": 0.03, "all methods but RPBE": {"on_each_member's_sign": {"agree": 3, "disagree": 0}, "on_each_pair's_order": {"agree": 3, "disagree": 0}}, "all methods": {"on_each_member's_sign": {"agree": 3, "disagree": 0}, "on_each_pair's_order": {"agree": 0, "disagree": 0, "too_close_to_tell": 3}}, "HSE06-D3(BJ) against r²SCAN+rVV10": {"on_each_member's_sign": {"agree": 3, "disagree": 0}, "on_each_pair's_order": {"agree": 3, "disagree": 0}, "mean_difference": 0.0767, "mean_absolute_difference_as_percent_of_the_mean_size": 8.6, "mean_absolute_difference_in_changes_between_members_as_percent_of_their_mean_size": 10.5}, "rev-vdW-DF2 against r²SCAN+rVV10": {"on_each_member's_sign": {"agree": 3, "disagree": 0}, "on_each_pair's_order": {"agree": 3, "disagree": 0}, "mean_difference": 0.0833, "mean_absolute_difference_as_percent_of_the_mean_size": 9.3, "mean_absolute_difference_in_changes_between_members_as_percent_of_their_mean_size": 47.4}, "ωB97M-V against r²SCAN+rVV10": {"on_each_member's_sign": {"agree": 3, "disagree": 0}, "on_each_pair's_order": {"agree": 3, "disagree": 0}, "mean_difference": 0.16, "mean_absolute_difference_as_percent_of_the_mean_size": 17.9, "mean_absolute_difference_in_changes_between_members_as_percent_of_their_mean_size": 31.6}, "RPBE against r²SCAN+rVV10": {"on_each_member's_sign": {"agree": 3, "disagree": 0}, "on_each_pair's_order": {"agree": 0, "disagree": 0, "too_close_to_tell": 3}, "mean_difference": 0.5, "mean_absolute_difference_as_percent_of_the_mean_size": 56.0, "mean_absolute_difference_in_changes_between_members_as_percent_of_their_mean_size": 89.5}}}, {"quantity": "the adsorption energy, in eV", "methods_and_checks": ["Plane-wave PAW DFT on slabs in the DFT code, with no zero-point terms. A learned potential proposed the structures, r²SCAN+rVV10 converged them, and any other method is a single point on those. This sort of step missed our check against measurements. Against 3 measured activation energies of hydrides' and HCl's sticking on Si(001) and Ge(001), with zero-point terms added and the lowest of our mechanisms for each, r²SCAN+rVV10 was off by 0.33 eV on average (98% of their mean size), and too low in each. On the same structures the error was 0.26 eV (77%) in HSE06-D3(BJ), 0.21 eV (62%) in rev-vdW-DF2, 0.19 eV (57%) in RPBE. An apparent activation energy of sticking is only a rough measure of the saddle's energy from the gas. RPBE has no dispersion term, so can put a state that dispersion binds, as it does a large adsorbed molecule, far too high. The methods' agreement is therefore also counted without it."], "members": [{"member": "GaAs, at two bonded surface atoms (bare Ga and bare As)", "r²SCAN+rVV10": -1.34, "HSE06-D3(BJ)": -1.35, "rev-vdW-DF2": -1.14, "RPBE": -0.71, "ωB97M-V": -1.33}, {"member": "GaSb, at two bonded surface atoms (bare Ga and bare Sb)", "r²SCAN+rVV10": -1.22, "HSE06-D3(BJ)": -1.24, "rev-vdW-DF2": -1.02, "RPBE": -0.63, "ωB97M-V": -1.23}, {"member": "InAs, at two bonded surface atoms (bare In and bare As)", "r²SCAN+rVV10": -1.16, "HSE06-D3(BJ)": -1.16, "rev-vdW-DF2": -0.99, "RPBE": -0.62, "ωB97M-V": -1.15}], "agreement": {"margin": 0.03, "all methods but RPBE": {"on_each_member's_sign": {"agree": 3, "disagree": 0}, "on_each_pair's_order": {"agree": 2, "disagree": 0, "too_close_to_tell": 1}}, "all methods": {"on_each_member's_sign": {"agree": 3, "disagree": 0}, "on_each_pair's_order": {"agree": 2, "disagree": 0, "too_close_to_tell": 1}}, "HSE06-D3(BJ) against r²SCAN+rVV10": {"on_each_member's_sign": {"agree": 3, "disagree": 0}, "on_each_pair's_order": {"agree": 3, "disagree": 0}, "mean_difference": -0.01, "mean_absolute_difference_as_percent_of_the_mean_size": 0.8, "mean_absolute_difference_in_changes_between_members_as_percent_of_their_mean_size": 11.1}, "rev-vdW-DF2 against r²SCAN+rVV10": {"on_each_member's_sign": {"agree": 3, "disagree": 0}, "on_each_pair's_order": {"agree": 2, "disagree": 0, "too_close_to_tell": 1}, "mean_difference": 0.19, "mean_absolute_difference_as_percent_of_the_mean_size": 15.3, "mean_absolute_difference_in_changes_between_members_as_percent_of_their_mean_size": 16.7}, "ωB97M-V against r²SCAN+rVV10": {"on_each_member's_sign": {"agree": 3, "disagree": 0}, "on_each_pair's_order": {"agree": 3, "disagree": 0}, "mean_difference": 0.00333, "mean_absolute_difference_as_percent_of_the_mean_size": 0.8, "mean_absolute_difference_in_changes_between_members_as_percent_of_their_mean_size": 11.1}, "RPBE against r²SCAN+rVV10": {"on_each_member's_sign": {"agree": 3, "disagree": 0}, "on_each_pair's_order": {"agree": 2, "disagree": 0, "too_close_to_tell": 1}, "mean_difference": 0.587, "mean_absolute_difference_as_percent_of_the_mean_size": 47.3, "mean_absolute_difference_in_changes_between_members_as_percent_of_their_mean_size": 50.0}}}, {"quantity": "the reaction energy, in eV", "methods_and_checks": ["Plane-wave PAW DFT on slabs in the DFT code, with no zero-point terms. A learned potential proposed the structures, r²SCAN+rVV10 converged them, and any other method is a single point on those. This sort of step missed our check against measurements. Against 3 measured activation energies of hydrides' and HCl's sticking on Si(001) and Ge(001), with zero-point terms added and the lowest of our mechanisms for each, r²SCAN+rVV10 was off by 0.33 eV on average (98% of their mean size), and too low in each. On the same structures the error was 0.26 eV (77%) in HSE06-D3(BJ), 0.21 eV (62%) in rev-vdW-DF2, 0.19 eV (57%) in RPBE. An apparent activation energy of sticking is only a rough measure of the saddle's energy from the gas. RPBE has no dispersion term, so can put a state that dispersion binds, as it does a large adsorbed molecule, far too high. The methods' agreement is therefore also counted without it."], "members": [{"member": "GaAs, at two bonded surface atoms (bare Ga and bare As)", "r²SCAN+rVV10": -0.21, "HSE06-D3(BJ)": -0.19, "rev-vdW-DF2": -0.03, "RPBE": 0.36, "ωB97M-V": -0.21}, {"member": "GaSb, at two bonded surface atoms (bare Ga and bare Sb)", "r²SCAN+rVV10": 0.0, "HSE06-D3(BJ)": 0.01, "rev-vdW-DF2": 0.15, "RPBE": 0.53, "ωB97M-V": -0.04}, {"member": "InAs, at two bonded surface atoms (bare In and bare As)", "r²SCAN+rVV10": 0.18, "HSE06-D3(BJ)": 0.21, "rev-vdW-DF2": 0.3, "RPBE": 0.62, "ωB97M-V": 0.16}], "agreement": {"margin": 0.03, "all methods but RPBE": {"on_each_member's_sign": {"agree": 1, "disagree": 1, "too_close_to_tell": 1}, "on_each_pair's_order": {"agree": 3, "disagree": 0}}, "all methods": {"on_each_member's_sign": {"agree": 1, "disagree": 2}, "on_each_pair's_order": {"agree": 3, "disagree": 0}}, "HSE06-D3(BJ) against r²SCAN+rVV10": {"on_each_member's_sign": {"agree": 2, "disagree": 0, "too_close_to_tell": 1}, "on_each_pair's_order": {"agree": 3, "disagree": 0}, "mean_difference": 0.02, "mean_absolute_difference_as_percent_of_the_mean_size": 15.4, "mean_absolute_difference_in_changes_between_members_as_percent_of_their_mean_size": 5.1}, "rev-vdW-DF2 against r²SCAN+rVV10": {"on_each_member's_sign": {"agree": 1, "disagree": 0, "too_close_to_tell": 2}, "on_each_pair's_order": {"agree": 3, "disagree": 0}, "mean_difference": 0.15, "mean_absolute_difference_as_percent_of_the_mean_size": 115.4, "mean_absolute_difference_in_changes_between_members_as_percent_of_their_mean_size": 15.4}, "ωB97M-V against r²SCAN+rVV10": {"on_each_member's_sign": {"agree": 2, "disagree": 0, "too_close_to_tell": 1}, "on_each_pair's_order": {"agree": 3, "disagree": 0}, "mean_difference": -0.02, "mean_absolute_difference_as_percent_of_the_mean_size": 15.4, "mean_absolute_difference_in_changes_between_members_as_percent_of_their_mean_size": 10.3}, "RPBE against r²SCAN+rVV10": {"on_each_member's_sign": {"agree": 1, "disagree": 1, "too_close_to_tell": 1}, "on_each_pair's_order": {"agree": 3, "disagree": 0}, "mean_difference": 0.513, "mean_absolute_difference_as_percent_of_the_mean_size": 394.9, "mean_absolute_difference_in_changes_between_members_as_percent_of_their_mean_size": 33.3}}}]}